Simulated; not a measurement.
{"formula": "SrSnS2", "space_group": "P2_1/c", "property": "Seebeck coefficient against doping and temperature", "of": {"carriers": "electrons"}, "method": {"name": "Boltzmann equation at a constant relaxation time, on r²SCAN's bands with spin–orbit coupling and without rVV10", "program": "The DFT code and BoltzTraP2 26.3.1", "known_error": "In our only tests with gaps over 1 eV in r²SCAN, on three oxides and TiCoSb, whose gaps reach 2.2 eV, it fell short of all 14 measured coefficients, typically by a third. Our checks add no k-points between the lines that a note describes, so a value can occasionally be off by several times what they show, above all where many bands cross near an edge, as in a supercell."}, "notes": ["Each mass is that of one parabolic band with as many electrons and the same conductivity or Seebeck coefficient.", "The values without an axis are for grains of all orientations side by side. In so low a symmetry the axes are the conductivity's principal ones, which are found anew at each doping and temperature.", "While one sign of carrier conducts, the coefficient depends on how the relaxation time changes with energy, and not on its length. The second set of values has scattering in proportion to the density of states, which in doped crystals missed measurements by more, nearly always falling short, and sometimes had the wrong sign.", "Doping only moves the Fermi level in the static crystal's bands, which is crude at 10²¹ per cm³. Phonon drag and polarons are left out, and whether the crystal can be so doped or so heated isn't calculated.", "The remaining notes are on the crystal's structure and ground state.", "The gap in r²SCAN+rVV10 is typically 20 to 30% too narrow, by our tests."], "values": {"net_doping_per_cm3": [1e+18, 1e+19, 1e+20, 1e+21], "seebeck_coefficient_microvolt_per_K": {"300 K": [-463, -270, -113, -31], "600 K": [-569, -372, -190, -63], "900 K": [-631, -434, -244, -96]}, "seebeck_coefficient_with_scattering_by_density_of_states_microvolt_per_K": {"300 K": [-413, -219, -58, 4], "600 K": [-498, -302, -122, -8], "900 K": [-554, -357, -169, -27]}, "seebeck_coefficient_by_axis_microvolt_per_K": {"best conducting": {"300 K": [-458, -264, -106, -28], "600 K": [-559, -363, -181, -56], "900 K": [-620, -422, -233, -82]}, "second": {"300 K": [-461, -267, -134, -38], "600 K": [-609, -422, -237, -81], "900 K": [-683, -485, -288, -119]}, "third": {"300 K": [-528, -334, -138, -32], "600 K": [-588, -381, -188, -73], "900 K": [-636, -438, -250, -128]}}, "conductivity_over_relaxation_time_1e18_per_ohm_m_s": {"300 K": [0.073, 0.73, 7.1, 51], "600 K": [0.069, 0.69, 6.6, 49], "900 K": [0.062, 0.62, 6.0, 45]}, "conductivity_over_relaxation_time_by_axis_1e18_per_ohm_m_s": {"best conducting": {"300 K": [0.18, 1.8, 17, 100], "600 K": [0.16, 1.6, 15, 97], "900 K": [0.14, 1.4, 13, 89]}, "second": {"300 K": [0.026, 0.26, 2.5, 34], "600 K": [0.024, 0.25, 2.8, 33], "900 K": [0.028, 0.29, 3.0, 31]}, "third": {"300 K": [0.015, 0.15, 2.3, 16], "600 K": [0.023, 0.23, 2.2, 16], "900 K": [0.021, 0.21, 2.0, 16]}}, "undoped_seebeck_coefficient_microvolt_per_K": {"900 K": -70}, "undoped_seebeck_coefficient_with_scattering_by_density_of_states_microvolt_per_K": {"900 K": 220}, "undoped_seebeck_coefficient_by_axis_microvolt_per_K": {"best conducting": {"900 K": -382}, "second": {"900 K": 464}, "third": {"900 K": 219}}, "undoped_conductivity_over_relaxation_time_1e18_per_ohm_m_s": {"900 K": 0.00052}, "undoped_conductivity_over_relaxation_time_by_axis_1e18_per_ohm_m_s": {"best conducting": {"900 K": 0.00088}, "second": {"900 K": 0.00034}, "third": {"900 K": 0.00032}}, "undoped_carriers_of_each_sign_per_cm3": {"900 K": 4300000000000000.0}, "fermi_level_above_the_conduction_band_bottom_eV": {"300 K": [-0.07, -0.01, 0.09, 0.33], "600 K": [-0.21, -0.09, 0.06, 0.32], "900 K": [-0.37, -0.19, 0.0, 0.29]}, "conductivity_mass_in_electron_masses": {"300 K": [0.38, 0.38, 0.4, 0.55], "600 K": [0.41, 0.41, 0.42, 0.58], "900 K": [0.45, 0.46, 0.47, 0.62]}, "seebeck_mass_in_electron_masses": {"300 K": [0.79, 0.8, 0.9, 1.0], "600 K": [0.9, 0.9, 0.95, 1.1], "900 K": [0.97, 0.97, 1.0, 1.1]}, "highest_power_factor_over_relaxation_time_1e10_W_per_m_K2_s": {"300 K": 9.3, "600 K": 26, "900 K": 46}, "doping_at_that_power_factor_per_cm3": {"300 K": 1e+20, "600 K": 2e+20, "900 K": 4e+20}, "seebeck_coefficient_at_that_power_factor_microvolt_per_K": {"300 K": -95, "600 K": -132, "900 K": -143}, "with_a_coefficient_of_at_least_100_microvolt_per_K": {"highest_power_factor_over_relaxation_time_1e10_W_per_m_K2_s": {"300 K": 9.2}, "doping_at_that_power_factor_per_cm3": {"300 K": 1e+20}, "seebeck_coefficient_at_that_power_factor_microvolt_per_K": {"300 K": -100}}, "gap_of_these_bands_eV": 1.54}, "structure": {"cell": {"a": 5.94, "b": 11.751, "c": 5.986, "beta": 95.4}, "sites": [["Sr", "4e", 0.0451, 0.1226, 0.2617], ["Sn", "4e", 0.4688, 0.6265, 0.7041], ["S", "4e", 0.097, 0.1236, 0.7663], ["S", "4e", 0.4479, 0.6543, 0.1357]], "relaxed_in": "r²SCAN+rVV10", "starting_structure": "a calculated one from the Open Quantum Materials Database"}, "ground_state": {"method": "r²SCAN+rVV10", "program": "dft", "energy_above_hull_meV_per_atom": 0, "magnetic_order": "none"}, "notes_on_the_results": {"notes": ["The bands have a gap of 1.54 eV, against a gap of 1.57 eV without spin–orbit coupling.", "Within 0.3 eV of their bottom, the conduction bands have minima at the zone-boundary point k = (0.5, 0, 0) (one valley) and at a point near k = (0.38, 0, 0.38) (2 valleys, 0.08 eV higher). Here k is in the reciprocal axes of the conventional cell. Valleys with a barrier of under 15 meV between them count as one. Where two bands cross, the interpolation can make the crossing look like a valley.", "The sums count the calculated bands' states within 1.2 eV of the band edges, with BoltzTraP2's limit on the Fermi function's argument (fd._FD_XMAX) set to 60. For the second set, our script finds the mean squared velocity at each energy in bins of 0.005 meV, on up to eight randomly shifted k-meshes.", "BoltzTraP2 interpolated the bands from 2,777 k-points that symmetry leaves distinct, and misses further points near the edges by about 1 meV. The crystal's lattice planes lie up to 11.8 Å apart, so each k-point near a band edge was put on a line of 16 across the zone, at right angles to those planes. As a check, the sums were repeated with lines of half as many, and with a Fourier series that is smoother from one line to the next, each time with other random shifts. That changes the given tables of Seebeck coefficients and conductivities by 3% or less, with a coefficient's size taken as at least 86 μV/K and at most 500.", "The undoped values hang on the gap, and the coefficient above all on the assumption that electrons and holes have the same relaxation time. At 900 K the two sets disagree even in its sign, so the bands alone don't settle it. At 900 K they hold only for a perfect crystal, since a real one's defects can outnumber so few carriers. At 300 and 600 K so few carriers cross the gap that they aren't given.", "The highest power factor is sought among the dopings of 10¹⁷ to 10²¹ per cm³ that give the coefficient the carriers' own sign, and leave the Fermi level within 0.5 eV of the gap. At 300 K its coefficient is under 100 μV/K in size, so the carriers' own conduction of heat would leave a poor thermoelectric."]}, "run_times": {"this_property": ["r²SCAN single point (16 atoms, 24 k-points): 13 s on 4 vCPUs (AMD EPYC).", "r²SCAN single point (16 atoms, 100 k-points): 12 s on 16 vCPUs (AMD EPYC).", "r²SCAN single point with band energies, 2 runs (16 atoms, 24 k-points): 10 s (bands at 33 k-points) and 15 s (bands at 78 k-points) on 16 vCPUs (AMD EPYC).", "r²SCAN single point with band energies, 2 runs (16 atoms, 24 k-points, bands at 10 k-points): 15 to 16 s each on 4 vCPUs (AMD EPYC).", "r²SCAN+SOC single point with band energies, 4 runs (16 atoms, 24 k-points): from 44 s (bands at 39 k-points) to 6.0 min (bands at 219 k-points) on 16 vCPUs (Intel Xeon), summing to 13 min.", "r²SCAN+SOC single point with band energies, 10 runs (16 atoms, 24 k-points): from 1.9 min (bands at 227 k-points) to 24 min (bands at 226 k-points) on 16 vCPUs (Intel Xeon), summing to 52 min.", "BoltzTraP2, band interpolation and Boltzmann transport, 3 runs (16 atoms, 12 bands): from 61 s (1,799 irreducible k-points) to 1.8 min (2,777 irreducible k-points) on 4 vCPUs (AMD EPYC), summing to 4.0 min.", "BoltzTraP2, band interpolation and search for valleys (16 atoms, 12 bands, 520 irreducible k-points): 13 s on 4 vCPUs (AMD EPYC).", "Together these used 18 vCPU-hours."]}}